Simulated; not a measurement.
{"formula": "BaTiSi3O9", "space_group": "P-6c2", "property": "quasiparticle band gap", "method": {"name": "G₀W₀ from r²SCAN with the DFT code's correction for the incomplete basis, without phonons or spin–orbit coupling, but for the values that name the coupling", "program": "The DFT code, with the basis correction from", "known_error": "In our tests on 28 compounds of Ti, V or Cr, G₀W₀ from r²SCAN with the basis correction and the self-energy's diagonal alone missed 9 measured band gaps by 0.3 eV on average (by 6% in the median) and by 0.9 at worst, and was too wide in 7 and too narrow in 2. It lay from 0.27 eV below to 2.61 eV above the 19 measured optical gaps, which excitons can lower, and differed from them by 32% in the median. Spin–orbit coupling was included in 24 of those tests."}, "notes": ["For the gap with spin–orbit coupling, each band edge is moved as the coupling moves it in r²SCAN.", "Excitons absorb light below this gap: by some tens of meV in a covalent semiconductor, by up to several tenths of an eV in an oxide, and by 1 to 4 eV where molecular ions or separate groups, such as NO₂⁻ or VO₄³⁻, hold them."], "structure": {"cell": {"a": 6.653, "c": 9.797}, "sites": [["Ba", "2a", 0, 0, 0], ["Ti", "2c", "1/3", "2/3", 0], ["Si", "6k", 0.448, 0.0443, 0.25], ["O", "6k", 0.4123, 0.2722, 0.25], ["O", "12l", 0.0969, 0.4211, 0.1131]], "relaxed_in": "r²SCAN", "starting_structure": "a measured one from the Crystallography Open Database"}, "values": {"band_gap_eV": 5.95, "gap_type": "indirect, but nearly direct", "valence_top_at": "M", "conduction_bottom_at": "Γ", "least_direct_gap_eV": 5.98, "least_direct_gap_at": "M", "numerical_error_eV": 0.25, "quasiparticle_weight_at_valence_top": 0.77, "quasiparticle_weight_at_conduction_bottom": 0.74, "gap_between_the_same_states_in_r²SCAN_eV": 3.69, "gap_between_the_same_states_with_bare_exchange_eV": null, "band_gap_with_spin_orbit_eV": 5.94, "least_direct_gap_with_spin_orbit_eV": 5.97}, "ground_state": {"method": "r²SCAN", "program": "dft", "energy_above_hull_meV_per_atom": 0, "band_gap_eV": 3.69, "magnetic_order": "none"}, "notes_on_the_results": {"notes": ["Other k-points, in another valley or along a flat band, lie so near an edge in energy that whether the gap is direct is too close to tell. Taken at face value, the valence band is about as high at K as at M, and the conduction band is 0.03 eV higher at M than at Γ.", "On 18 k-points, with the screening and the empty bands cut off at 100 eV, G₀W₀'s gap is an unconverged 6.07 eV between the final edge states. Extrapolating the mesh, from 8 and 18 points, changes that by +0.01 eV. The DFT code's own correction for the incomplete basis, taken from two further runs on that finer mesh, one without it and one with it and with the program's own choice of bands and screening cutoff, changes it by −0.13 eV. An edge lies between the mesh's points, where the correction is interpolated. The numerical error is about ±0.25 eV, mostly from the basis. The basis's share of that error isn't measured for this crystal, but is taken as 40% of the correction, and at least 0.25 eV.", "An edge lies at a k-point that only the coarser mesh has, so the gap with bare exchange isn't given.", "The compact d levels of Ti converge very slowly with the basis in GW, so where they form a band edge, the gap rests on the DFT code's correction for that basis, and may be off by a few tenths of an eV. Its accuracy isn't established for Ti, where the error may be larger.", "Spin–orbit coupling changes r²SCAN's gap by under 0.02 eV.", "As is usual, this G₀W₀ takes only the self-energy's diagonal, and linearises the quasiparticle equation. The weights Z are from the runs without the basis correction.", "The DFT code gives the quasiparticle levels and their correction for the basis, and our own scripts extrapolate them in k-points and interpolate them onto a denser mesh of k-points."]}, "run_times": {"this_property": ["G₀W₀@r²SCAN quasiparticle energies with their ground state (28 atoms, 2×2×2 k-mesh, 941 bands, 100 eV screening cutoff): 72 s on 4 vCPUs (Intel Xeon).", "G₀W₀@r²SCAN quasiparticle energies with their ground state (28 atoms, 18 k-points, 941 bands, 100 eV screening cutoff): 78 s on 16 vCPUs (Intel Xeon).", "r²SCAN single point with band energies (28 atoms, 48 k-points, bands at 4 k-points): 21 s on 4 vCPUs (Intel Xeon).", "G₀W₀@r²SCAN quasiparticle energies without the basis correction, with their ground state (28 atoms, 18 k-points, 941 bands, 100 eV screening cutoff): 8.0 min on 4 vCPUs (Intel Xeon).", "G₀W₀@r²SCAN quasiparticle energies with the basis correction, with their ground state (28 atoms, 18 k-points, 576 bands, 101 eV screening cutoff): 5.2 min on 4 vCPUs (Intel Xeon).", "r²SCAN+SOC single point with band energies (28 atoms, 48 k-points, with a search for the band edges over many further k-points): 39 s on 16 vCPUs (Intel Xeon).", "Together these used 90 vCPU-minutes."]}}